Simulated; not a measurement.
{"formula": "Pd2CuSn", "space_group": "P4/mmm", "property": "orbital make-up of the electronic states", "method": {"name": "r²SCAN, with Löwdin's projections of the states", "program": "our DFT code", "known_error": "In our tests on 61 crystals, our DFT code and VASP agreed within 0.05 eV on a centre and 1 point on a share nine times in ten, but another choice of orbitals often changes a share by 10 to 60% of itself, and typically moves a centre by 0.1 eV, or by 0.3 for an early metal's d and 0.7 for a metal's p."}, "notes": ["Our DFT code projects the states on free atoms' orbitals, made orthogonal by Löwdin's method, and our own script averages over energy, so counts and shares are approximate.", "A shell's centre is the mean energy of the middle 80% of its filled states, over all its element's atoms, and its marks are the means around their 10% and 90% points. Its count includes its share of the bonds, so a formally empty shell has one too.", "Energies are from the Fermi level, and states are counted down to −12 eV, or −17 for Sn 5s and Sn 5p. A shell may have gaps between its marks, so its centre is a mean and needn't be a level. Weight in a distant band can pull a mark far out, and the centre too.", "Densities of states are of both spins, and are converged to about 5%, except beside narrow peaks and in dips. Those at the Fermi level are averaged over about 0.1 eV, so beside a steep edge they take in its tail.", "The rest of the states lies in shells that aren't named, such as most elements' outer s, or in no orbital, as between the atoms. Most metals' empty p shells aren't projected on, so their neighbours' counts and shares take in part of that weight.", "These states are calculated without spin–orbit coupling, which would split Sn 5p."], "values": {"filled_shells": {"Pd 4d": {"electrons_per_atom": 9.4, "centre_eV": -3.46, "lower_mark_eV": -5.3, "upper_mark_eV": -1.8}, "Cu 3d": {"electrons_per_atom": 9.8, "centre_eV": -2.81, "lower_mark_eV": -4.3, "upper_mark_eV": -1.8}, "Sn 5s": {"electrons_per_atom": 1.4, "centre_eV": -8.22, "lower_mark_eV": -10.2, "upper_mark_eV": -1.7}, "Sn 5p": {"electrons_per_atom": 2.7, "centre_eV": -4.47, "lower_mark_eV": -6.6, "upper_mark_eV": -0.8}}, "states_at_the_fermi_level_per_eV_per_atom": 0.36, "mean_states_per_eV_per_atom_in_ranges_from_the_fermi_level": {"−1.5 to 0 eV": 0.38, "−0.3 to 0 eV": 0.37, "0 to 0.3 eV": 0.48, "0 to 1.5 eV": 0.36}, "shares_at_the_fermi_level_percent": {"Sn 5p": 37, "Pd 4d": 34, "Cu 3d": 9, "Sn 5s": 4, "the rest": 16}, "states_at_the_fermi_level_per_eV_per_atom_of_its_element": {"Pd 4d": 0.25, "Cu 3d": 0.13, "Sn 5s": 0.051, "Sn 5p": 0.54}}, "structure": {"cell": {"a": 4.012, "c": 3.816}, "sites": [["Pd", "2e", 0, 0.5, 0.5], ["Cu", "1a", 0, 0, 0], ["Sn", "1c", 0.5, 0.5, 0]], "relaxed_in": "r²SCAN", "starting_structure": "a calculated one from the Alexandria database"}, "ground_state": {"method": "r²SCAN", "program": "our DFT code", "energy_above_hull_meV_per_atom": 44, "magnetic_order": "none"}, "notes_on_the_results": {"notes": ["Within 1.5 eV of the Fermi level the density of states, per eV and atom and averaged over about 0.1 eV, is highest (1.42) at the lower end of that range. Within 1.5 eV of the Fermi level it is lowest (0.11) at −0.75 eV.", "The remaining notes are on the crystal's structure and ground state.", "Another structure of this formula, one from Alexandria in space group Pmmn, lies 34 meV per atom below the crystal."]}, "run_times": {"this_property": ["Our DFT code, r²SCAN single point with density of states (4 atoms, 9×9×9 k-mesh, 4,352-point k-mesh for the density of states): 18 s on 4 vCPUs (AMD EPYC)."]}}